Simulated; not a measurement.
{"film": "amorphous InGaZnO₄", "defect": "one added H", "series": "Added H atoms in amorphous InGaZnO₄, from site to site", "method": "Plane-wave PAW DFT in our DFT code, at the one k-point (¼, ¼, ¼) and at the film's own fixed lattice. r²SCAN found the structures, with the middle of a smooth cutoff at 330 eV in the searches and then at 540 eV. HSE06, DD-PBE0 and HISS are single points at those structures, at 510 eV. DD-PBE0 has 1/ε∞ = 0.276 of exact exchange, by the film's calculated ε∞, and HISS is a double range-separated hybrid. An even number of electrons was relaxed without spin, and then tested for a lower magnetic state in r²SCAN, but in the hybrids only at saddles with a narrow gap. \"HSE06, relaxed\" is no single point, but has each structure converged again in HSE06. At each charge DFT relaxed starting structures about the site, and for a full shell that stayed there a learned potential proposed more. The lowest form at the site was taken, which needn't be the lowest in the cell. Where hops were searched, it then settled, step by step, into any lower minimum that it reaches with its electrons kept, either over less than 0.2 eV or, if that minimum is no hop away, by a way no higher than its lowest hop. Values are for the settled form unless they say otherwise. H was searched throughout one sphere, of radius 3.5 Å about an O, so its forms lie at different places. At +1 it's a hydroxyl. At −1 it was searched as H⁻ on metal, and separately as a hydroxyl beside two electrons that metals trap within 4.2 Å of the H, and a level takes the lower of those in each method unless it says otherwise. That second search mostly began by drawing two metals together as the O between them made way. It had no learned potential, hops or settling, so how fast its form arises is unknown, and charge 0 wasn't started from it. A formation energy has the Fermi level at the conduction edge, counts O from ½O₂ and H from ½H₂ at rest, and has Kumagai and Oba's correction for a charge's images. A level (q/q′) is the Fermi level at which those charges tie. Levels are counted from the same method's conduction edge in the perfect cell, with its atoms at rest, so a negative one is in the gap and a positive one in the band. That edge is at Γ, from a 2×2×2 mesh. Electrons that spread over more than a quarter of the atoms are the band's, and give no value. Atoms' shares and charges, lengths and harmonic wavenumbers are r²SCAN's. A free energy adds the ideal gas and three modes for each atom that comes or goes, and no other change in the film's vibrations or edges. To see whether the glass itself had relaxed, each full shell's form was undone, with any missing O put back in the best of up to 25 holes. A form one hop away wasn't, and may include such a gain. It's the end of one of the lowest few hops, and others may end lower. In, Ga and Zn count as bonded to O within 2.65, 2.35 and 2.5 Å, and to H within 2.45, 2.2 and 2.25. A bond to O is broken or made if it passes that by 0.15 Å on both sides. Coordinates are in Å from the O, the vacant site, the H or the middle of two H.", "film's_making": "The film is modelled by 8 cubic, periodic and stoichiometric cells of 168 atoms, with no surface and no hydrogen of their own. A learned potential cooled each from a melt, at 10 K/ps from 1,900 to 700 K, at no pressure. r²SCAN relaxed the cells to zero pressure, though a cube keeps a shear stress of about 1 GPa, and aged them: it put a vacancy (neutral, and +2) or a proton at each O, or a hydride beside each metal atom, relaxed, undid that and relaxed again, and kept any form that was over 0.04 eV lower with no O–O or metal–metal bond. A wider search can still find lower ones. A sputtered or ALD film isn't made so, and its structure may differ.", "known_errors": "At 34 sites r²SCAN's search was repeated with twice the effort and another seed. Of their 60 forms, 49 kept their energy within 0.05 eV. Seven came out lower, by up to 0.4 eV (about 30% of r²SCAN's gap), and four higher, by up to 0.75. Forms in five compositions were relaxed again in cells eight times as large, in r²SCAN at the lower cutoff and with no new search. Some bare vacancies then gave their electrons to the band, and fell by 0.4 to 1.5 eV (30% of r²SCAN's gap or more), so the small cell can hold forms that a film wouldn't. They were all three neutral ones whose filled level lay within 0.3 eV of the conduction edge, three of 13 from there to 0.7, and seven of nine at +1 within 0.6, but none of 13 deeper forms. With electrons kept at the defect, 39 levels moved by 0.05 eV (root mean square; 4% of that gap), and 81 formation energies by 0.06, but 20 others, in which more than five atoms move over 0.5 Å, by 0.18 (15%). At the same structures, 16 r²SCAN levels differed in VASP by 0.04 eV, and 40 formation energies by 0.07 (root mean squares; 3 and 5% of the gap). From each method's conduction edge, 29 levels lay on average 0.57 eV higher in r²SCAN than in the RPA with G₀W₀'s edge, and 0.40 higher in HSE06 (19 and 14% of G₀W₀'s gap). DD-PBE0's and HISS's differed from the RPA's by 2 and 5% of it (root mean squares), though their gaps are 17% wider. Those tests were made before the hydroxyl was searched at −1. With about twice the starts its energy stayed within 0.05 eV at 17 of 24 sites, fell at six, by up to 0.3 eV (about 25% of r²SCAN's gap), and rose at one, by 0.4. A site then also starts from the whole cell's other minima, which lowered about one in eight, by a median of 0.3 eV and up to 1.2. Others may be missed by as much. In cells eight times as large, 20 forms with two electrons trapped beside one H were relaxed again too. Five of the nine whose filled level lay over r²SCAN's conduction edge or within 0.3 eV of it gave them to the band, but none of 11 deeper ones. With their electrons kept, their levels moved by 0.05 eV (root mean square; 3% of r²SCAN's gap). With the hydroxyl, 13 r²SCAN levels differed in VASP by 0.02 eV (2% of the gap), and 11 lay on average 0.57 eV over the RPA's, HSE06's 0.36 over, DD-PBE0's 0.04 under and HISS's 0.06 over (19, 12, 1 and 2% of G₀W₀'s gap). The correction for images puts its whole charge at the H, which by a model of two point charges lowers its level by about 0.02 eV.", "lab_check": "We found no measured thermodynamic level or formation energy of this defect in an amorphous film, so those and their trends with composition are unchecked. r²SCAN and HSE06 make H a shallow donor in crystalline ZnO, In₂O₃ and β-Ga₂O₃, as H or muonium is observed to be, while DD-PBE0 and HISS put its (+1/−1) level 0.3 eV under β-Ga₂O₃'s conduction edge. In dense amorphous InGaZnO₄ each method makes the lowest H⁺ stabler than the lowest H⁻ up to the conduction edge, in all eight cells, and in HSE06 no neutral atom was stable at any of 58 sites, as measured carriers and muons imply. A hydroxyl beside two trapped electrons, which was searched after that check, is stabler than the cell's lowest H⁺ at the edge in one of them in DD-PBE0 and HISS, and in none in r²SCAN or HSE06. With no bar set, H⁻'s filled level there (at the 50 or so sites where it stood out from the valence band) was on average 27% shallower in HSE06 than a measured state that grows with H but may be OH's, and 3 to 6% deeper in HISS and DD-PBE0. Five of hydrogen's harmonic wavenumbers in crystalline ZnO and In₂O₃ were 5.3% from measured ones in r²SCAN (root mean square, with the stretches' anharmonicity taken out), which just misses our bar of 5%. HSE06's gap of amorphous InGaZnO₄ is 21% under measured ones, and DD-PBE0's and HISS's are 8 to 9% over.", "cell": {"atoms": "In24 Ga24 Zn24 O96", "side_Å": 12.93, "film's_density_g/cm³": 5.84}, "site": "cell 1, site 77, an O that was chosen at random, apart from its cell's others", "cell's_gap_eV": {"r²SCAN": 1.29, "HSE06": 2.4, "DD-PBE0": 3.35, "HISS": 3.29, "HSE06, relaxed": 2.44}, "calculated_static_permittivity_in_the_correction": 13.1, "charges": [{"charge": "+1", "starting_structures": "57, of which 8 went to another place or bonding", "hydrogen_is": "a hydroxyl", "hydrogen": [{"nearest_O_Å": 0.979, "next_O_Å": 1.81, "between_those_O_Å": 2.63, "nearest_O's_metals": "Zn at 1.95 Å (4 O), In at 2.11 Å (6 O), In at 2.41 Å (6 O)", "Bader_charge_e": 0.6}], "from_the_chosen_site_Å": 1.83, "film's_change": {"furthest_move": "O by 0.77 Å", "move_over_0.5_Å": "1 O and 2 Zn", "bonds_broken": "2 Zn–O", "bonds_made": "2 Zn–O"}, "atoms_within_3.5_Å_xyz": "H 0.00 0.00 0.00; O -0.73 0.64 0.11; O 0.88 -1.24 0.99; Zn -1.71 0.24 -1.53; O -0.81 -1.50 -1.65; Zn 2.03 0.42 1.32; In -0.73 -0.29 2.34; In 0.15 2.56 0.05; O 2.05 1.73 -0.09; O 0.54 1.39 2.30; In 0.10 -2.75 -0.19; O -2.25 -1.64 1.70", "H's_wavenumbers_cm⁻¹": [3452, 1008, 920], "formation_energy_eV": {"r²SCAN": -0.87, "HSE06": -0.76, "DD-PBE0": -0.39, "HISS": -0.54, "HSE06, relaxed": -0.75}, "of_which_the_images'_correction_in_r²SCAN_eV": 0.08, "to_add_for_a_free_energy_eV": {"for its H, against 0.05 bar of H₂": {"100 °C": 0.45}}}, {"charge": "0", "searched_without": "any start from the hydroxyl beside trapped electrons, which with one electron may be a form too, and the lowest", "starting_structures": "2, of which 1 trapped their charge elsewhere in the film and 1 gave electrons to the conduction band", "no_form": "r²SCAN found none here, and the hybrids weren't tried."}, {"charge": "−1", "searched_as": "H⁻ on metal", "starting_structures": "45, of which 10 went to another place or bonding and 13 gave electrons to the conduction band", "hydrogen_is": "H on metal", "hydrogen": [{"nearest_O_Å": 2.559, "its_metals": "Ga at 1.59 Å (3 O), Ga at 2.07 Å (4 O)", "Bader_charge_e": -0.43}], "from_the_chosen_site_Å": 3.43, "film's_change": {"furthest_move": "Ga by 1.34 Å", "move_over_0.5_Å": "2 Ga and 2 O", "bonds_broken": "1 Ga–O", "bonds_made": "1 Ga–O"}, "atoms_within_3.5_Å_xyz": "H 0.00 0.00 0.00; Ga 1.13 0.82 0.76; Ga 0.71 0.17 -1.94; O 1.64 -1.52 -1.24; O -0.07 1.88 -1.75; O 2.31 1.41 -0.58; O -2.39 -1.27 0.64; O 0.46 1.86 2.08; O 2.32 -0.26 1.66; O -0.62 -0.99 -2.67; O -2.77 1.11 -0.92; Zn -2.43 -0.26 -2.16; In 0.07 -2.80 -1.68; Ga -1.73 2.57 -1.24; Zn -3.26 0.44 0.83; O -0.63 -1.02 3.20; In 2.94 -1.80 0.40", "H's_wavenumbers_cm⁻¹": [1762, 802, 752], "highest_filled_Kohn–Sham_level_with_over_8%_on_H,_where_near_or_over_the_valence_edge_eV": {"HISS": -3.3}, "formation_energy_eV": {"r²SCAN": 1.4, "HSE06": 1.37, "DD-PBE0": 1.0, "HISS": 1.25, "HSE06, relaxed": 1.34}, "of_which_the_images'_correction_in_r²SCAN_eV": 0.1, "to_add_for_a_free_energy_eV": {"for its H, against 0.05 bar of H₂": {"100 °C": 0.32}}}, {"charge": "−1", "searched_as": "a hydroxyl beside two trapped electrons", "starting_structures": "100, of which 64 gave electrons to the conduction band, 4 went to another place or bonding and 1 trapped their charge elsewhere in the film. The structure given was relaxed from a minimum of another search in this cell", "hydrogen_is": "a hydroxyl", "hydrogen": [{"nearest_O_Å": 0.999, "next_O_Å": 1.57, "between_those_O_Å": 2.55, "nearest_O's_metals": "Zn at 2.00 Å (3 O), Zn at 2.04 Å (4 O), In at 2.21 Å (6 O)", "Bader_charge_e": 0.62}], "trapped_electrons": {"of_the_highest_filled_level": "In with 5 O has 21% (and gains 0.67 e), Zn with 3 O has 19% (and gains 0.37 e)", "closest_of_those_metals": "In–Zn at 2.55 Å, against 3.15 in the perfect film"}, "from_the_chosen_site_Å": 3.28, "film's_change": {"furthest_move": "O by 2.55 Å", "move_over_0.5_Å": "2 O and 1 Zn", "bonds_broken": "2 In–O and 2 Zn–O", "bonds_made": "2 In–O and 2 Zn–O"}, "atoms_within_3.5_Å_xyz": "H 0.00 0.00 0.00; O -0.13 0.14 -0.98; O 0.05 -0.51 1.48; Zn -0.66 -2.02 0.63; Zn 0.79 1.82 -1.56; Zn -2.03 0.82 -1.31; O 0.68 -2.58 -0.71; In 1.62 0.74 2.14; In 0.14 -1.42 -2.52; O -1.06 2.53 -1.33; In 2.60 -1.65 -0.62; O 3.10 -0.12 0.67; O -2.39 -2.15 -0.35; Ga -0.97 -0.47 3.14; O 2.11 -0.66 -2.48; O -1.96 -0.66 -2.69", "H's_wavenumbers_cm⁻¹": [2966, 1137, 951], "trapped_electrons'_Kohn–Sham_level_eV": {"r²SCAN": 0.04, "HSE06": -0.44, "DD-PBE0": -1.25, "HISS": -0.85, "HSE06, relaxed": -0.62}, "formation_energy_eV": {"r²SCAN": 0.95, "HSE06": 0.75, "DD-PBE0": 0.36, "HISS": 0.5, "HSE06, relaxed": 0.7}, "of_which_the_images'_correction_in_r²SCAN_eV": 0.08, "to_add_for_a_free_energy_eV": {"for its H, against 0.05 bar of H₂": {"100 °C": 0.43}}, "relaxed_at_+1,_in_r²SCAN_at_the_lower_cutoff": {"over_the_form_given_at_+1_eV": 1.07, "film's_furthest_atom_from_its_first_place_Å": 2.53}}], "level_(+1/−1)_from_the_conduction_edge_eV": {"r²SCAN": 0.91, "HSE06": 0.76, "DD-PBE0": 0.38, "HISS": 0.52, "HSE06, relaxed": 0.72}, "that_level_with_each_form_at_−1_eV": {"searched as H⁻ on metal": {"r²SCAN": 1.13, "HSE06": 1.07, "DD-PBE0": 0.7, "HISS": 0.89, "HSE06, relaxed": 1.04}, "searched as a hydroxyl beside two trapped electrons": {"r²SCAN": 0.91, "HSE06": 0.76, "DD-PBE0": 0.38, "HISS": 0.52, "HSE06, relaxed": 0.72}}, "stable_charge_at_the_conduction_edge,_before_any_hop": {"r²SCAN": "+1", "HSE06": "+1", "DD-PBE0": "+1", "HISS": "+1", "HSE06, relaxed": "+1"}, "those_methods_agree_on_it": true, "notes": ["In the second form at −1, in r²SCAN, the highest filled level lies over the conduction edge or within 0.3 eV of it, so in a larger cell the band may take its electrons.", "In the second form at −1, the film doesn't go back once the defect is undone, but in r²SCAN stays 1.17 eV over where it began."], "note_on_the_runs": "A run of rough relaxations has up to four, with the time of all and the steps of the longest.", "run_times": ["rough r²SCAN relaxations of a search, in our DFT code, 56 runs (168 to 169 atoms): 51 to 1,822 s each on 4 vCPUs (AMD EPYC, AMD EPYC 9755, Intel Xeon).", "relaxations with a learned potential, and not DFT, 2 runs (169 atoms): 6 to 7 s each on one shared H100.", "rough r²SCAN relaxations of a search, in our DFT code, 5 runs (168 to 169 atoms): 47 to 159 s each on 8 vCPUs (AMD EPYC).", "r²SCAN relaxation and single point, in our DFT code, 6 runs (168 to 169 atoms): 212 to 316 s each on 8 vCPUs (AMD EPYC, AMD EPYC 9755).", "single points in HSE06, DD-PBE0, HISS, with the search for lower states, in our DFT code, 3 runs (168 to 169 atoms): 43 to 60 s each on one H200.", "HSE06 relaxation and single point, in our DFT code, 3 runs (168 to 169 atoms): 20 to 27 s each on one H200.", "r²SCAN force constants by finite differences, in our DFT code, 3 runs (169 atoms): 204 to 636 s each on 8 vCPUs (AMD EPYC, AMD EPYC 9755).", "the molecule H₂ in each method, in our DFT code (2 atoms): 114 s on 8 vCPUs (AMD EPYC).", "single points in HSE06, DD-PBE0, HISS, with the search for lower states, in our DFT code (169 atoms): 42 s on one H100.", "HSE06 relaxation and single point, in our DFT code (169 atoms): 24 s on one H100.", "single points in r²SCAN, HSE06, DD-PBE0, HISS, with the search for lower states, in our DFT code (168 atoms): 117 s on one H200.", "single points in HSE06, with the search for lower states, in our DFT code (168 atoms): 53 s on one H200."]}